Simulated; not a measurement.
{"material": "P6/mmm YGa₂(10-11) on Pm-3m NiAl(110)", "family": "joints between two conductors", "design": {"substrate": "NiAl", "film": "YGa2", "fit": 1}, "method": "One abrupt interface between two stoichiometric slabs in vacuum, at 0 K, with the film strained to the substrate. Indices are on the axes of each space group's standard setting. Each crystal was relaxed beforehand in r²SCAN+rVV10 in VASP. The learned potential PET-MAD ranked its faces and endings, and with D3 chose the arrangement, and but for magnetic metals and some other magnets set the film's thinning and inner displacements and each slab's far face, which DFT holds as they are. r²SCAN+rVV10 in our DFT code (PAW, 480 eV, dipole correction) relaxed up to 6 Å on each side of the interface, and the same atoms of each slab alone, for up to three pairs of endings. The values are those of the pair with the highest work of separation less the cost of its two cuts, which is the potential's less what the bare slabs gain in DFT.", "check_against_measurements": {"summary": "The works were compared with published values for 30 pairs. The 6 pairs of solid elements, whose values rest on estimated surface energies, were 0.27 J/m² off (root mean square), but the 24 of a metal on a carbide, nitride or boride, mostly measured as liquid drops and then raised by 28% (the median by which the solid metals' calculated surface energies exceed their liquids' measured surface tensions), were 1.3 J/m² too high on average, and their differences hardly beat predicting none (1.15 against 1.26 J/m²). The work functions of 41 faces, nearly all of elements, were 0.31 eV off, and 0.11 eV too low on average. Works between other compounds, and the distance, are unchecked. About a fifth of the library was added after this comparison: most of its magnets, ordered alloys and semimetals, every crystal of over 24 atoms, and those with Pr, Nd or a noble gas.", "properties": {"work of separation": {"bar": "missed, with an error in a change of 1.18 J/m², against a bar of 0.45 and 1.44 for predicting no change", "least_change_taken_as_resolved": "1.45 J/m²"}, "contact potential": {"bar": "missed, with an error in a change of 0.41 eV, against a bar of 0.30 and 0.82 for predicting no change", "least_change_taken_as_resolved": "0.45 eV"}}}, "warnings": ["Nothing tests how far the two crystals would react in time, or whether this interface could be grown. Other faces, endings or oxygen contents can give very different values."], "substrate": {"formula": "NiAl", "space_group": "Pm-3m", "lattice_lengths_A": [2.857, 2.857, 2.857], "face": "(110)", "cells_in_the_ending": 1, "outer_planes_before_relaxing": "NiAl, NiAl at 2.0 Å", "on_the_relaxed_bare_face": "each element's outermost atom lies at a depth of 0.0 Å for Al and 0.2 Å for Ni", "bare_work_function_eV": 4.87}, "film": {"formula": "YGa2", "space_group": "P6/mmm", "lattice_lengths_A": [4.164, 4.164, 4.111], "face": "(10-11)", "cells_in_the_ending": 1, "outer_planes_before_relaxing": "Ga, Y at 0.5 Å, Ga at 0.9 Å, Ga at 2.7 Å", "on_the_relaxed_bare_face": "each element's outermost atom lies at a depth of 0.0 Å for Ga and 0.4 Å for Y", "note": "The lattice lengths are the unstrained crystal's, and the bare levels the strained film's.", "bare_work_function_eV": 4.16}, "fit": "2 cells of YGa₂(10-11) on 4 of NiAl(110), with [11-2-3] along [001], in 46.2 Å² and 78 atoms; the film is strained by +3.9% and −2.3% in the plane and −0.4% along its normal", "values": {"work_of_separation_J_per_m2": 2.5, "shortest_distance_across_A": 2.44, "contact_potential_eV": -0.71}, "standard_errors": {}, "definitions": {"work_of_separation_J_per_m2": "The energy to part the interface into two relaxed slabs, with the film still strained.", "shortest_distance_across_A": "The shortest distance between an atom of the substrate and one of the film.", "contact_potential_eV": "The film's work function less the substrate's, on the bare faces that join."}, "search": ["the learned potential PET-MAD, with D3's dispersion, relaxed 32 placings, and has a work of separation of 2.52 J/m² for this one", "NiAl ends, before relaxing and in one cell of its face, in NiAl, NiAl at 2.0 Å", "YGa₂ ends, before relaxing and in one cell of its face, in Ga, Y at 0.5 Å, Ga at 0.9 Å, Ga at 2.7 Å"], "other_endings": [], "bonding": "shortest distance across 2.44 Å (Ga–Ni, the film's atom first); contacts within 1.17 times their covalent radii and 0.7 Å of both atoms' shortest: Ga–Ni 6.5 per nm² at 2.44–2.65 Å, Ga–Al 6.5 per nm² at 2.53–2.81 Å, Y–Ni 6.5 per nm² at 2.72–3.01 Å, Y–Al 6.5 per nm² at 3.09–3.39 Å", "structure": {"cell_A": [[-5.714, 0.0, 0.0], [-2.857, -8.082, 0.0], [0.0, 0.0, 38.4]], "symbols": "Ni Al Ni Al Ni Al Ni Al Ni Al Ni Al Ni Al Ni Al Ni Al Ni Al Ni Al Ni Al Ni Al Ni Al Ni Al Ni Al Ni Al Ni Al Ni Al Ni Al Ni Al Ni Al Ni Al Ni Al Ga Y Ga Ga Y Ga Ga Y Ga Ga Y Ga Ga Y Ga Ga Y Ga Ga Y Ga Ga Y Ga Ga Y Ga Ga Y Ga", "substrate_atoms": 48, "positions_from_the_learned_potential_A": [[-5.71, -2.02, 7.51], [-4.29, -4.04, 7.37], [-5.72, -4.04, 9.48], [-4.29, -2.02, 9.43], [-5.71, -2.02, 11.45], [-4.29, -4.04, 11.46], [-5.72, -4.04, 13.45], [-4.29, -2.01, 13.45], [-5.69, -2.02, 15.5], [-4.33, -4.04, 15.43], [-5.67, -3.97, 17.52], [-4.25, -1.97, 17.6], [-2.86, -2.02, 7.51], [-1.43, -4.04, 7.37], [-2.86, -4.04, 9.48], [-1.43, -2.02, 9.43], [-2.86, -2.02, 11.45], [-1.43, -4.04, 11.46], [-2.85, -4.04, 13.46], [-1.42, -2.02, 13.47], [-2.88, -2.02, 15.42], [-7.1, -4.05, 15.45], [-2.89, -4.01, 17.25], [-1.46, -2.06, 17.38], [-5.71, -6.06, 7.51], [-4.29, -8.08, 7.37], [-2.86, -0.0, 9.48], [-4.29, -6.06, 9.43], [-5.71, -6.06, 11.45], [-1.43, -0.0, 11.46], [-2.86, -0.01, 13.48], [-4.29, -6.07, 13.47], [-5.69, -6.08, 15.53], [-1.43, -0.0, 15.49], [-5.72, -8.06, 17.47], [-4.24, -6.02, 17.65], [-2.86, -6.06, 7.51], [-7.14, -8.08, 7.37], [-0.0, -0.0, 9.48], [-7.14, -6.06, 9.43], [-2.86, -6.06, 11.45], [-4.29, -0.0, 11.46], [-2.85, -8.07, 13.49], [-7.14, -6.07, 13.48], [-2.87, -6.05, 15.49], [-7.15, -8.07, 15.51], [-2.86, -8.07, 17.49], [-7.17, -6.0, 17.53], [-6.5, -2.89, 31.03], [-3.94, -4.19, 30.63], [-6.83, -5.32, 30.37], [-4.04, -1.91, 28.46], [-1.25, -3.09, 27.96], [-4.08, -4.22, 27.54], [-5.59, -4.84, 25.76], [-4.16, -1.95, 25.32], [-1.3, -3.09, 24.88], [-2.78, -3.67, 23.04], [-5.67, -4.83, 22.65], [-4.35, -2.02, 22.14], [-5.66, -2.56, 20.02], [-7.19, -7.78, 20.08], [-5.96, -5.04, 19.68], [-5.07, -6.93, 31.03], [-5.37, -0.15, 30.63], [-2.54, -1.27, 30.37], [-2.61, -5.95, 28.46], [-5.53, -7.13, 27.96], [-5.51, -0.18, 27.54], [-1.3, -0.8, 25.76], [-2.73, -5.99, 25.32], [-5.59, -7.14, 24.88], [-7.07, -7.8, 23.1], [-1.4, -0.85, 22.57], [-2.84, -6.02, 22.33], [-4.26, -6.58, 20.49], [-2.87, -3.81, 19.93], [-1.62, -0.72, 19.51]], "relaxed_positions_A": [[-5.71, -2.02, 7.51], [-4.29, -4.04, 7.37], [-5.72, -4.04, 9.48], [-4.29, -2.02, 9.43], [-5.71, -2.02, 11.45], [-4.29, -4.04, 11.46], [-5.73, -4.04, 13.45], [-4.3, -2.01, 13.47], [-5.69, -2.03, 15.54], [-4.32, -4.05, 15.45], [-5.67, -4.0, 17.5], [-4.28, -2.0, 17.65], [-2.86, -2.02, 7.51], [-1.43, -4.04, 7.37], [-2.86, -4.04, 9.48], [-1.43, -2.02, 9.43], [-2.86, -2.02, 11.45], [-1.43, -4.04, 11.46], [-2.85, -4.04, 13.48], [-1.42, -2.01, 13.49], [-2.89, -2.03, 15.48], [-7.1, -4.06, 15.47], [-2.89, -4.03, 17.3], [-1.46, -2.09, 17.45], [-5.71, -6.06, 7.51], [-4.29, -8.08, 7.37], [-2.86, -0.0, 9.48], [-4.29, -6.06, 9.43], [-5.71, -6.06, 11.45], [-1.43, 0.0, 11.46], [-2.86, -0.0, 13.49], [-4.29, -6.06, 13.49], [-5.69, -6.09, 15.58], [-1.43, -0.02, 15.53], [-5.71, -8.1, 17.52], [-4.25, -6.05, 17.72], [-2.86, -6.06, 7.51], [-7.14, -8.08, 7.37], [-0.0, -0.0, 9.48], [-7.14, -6.06, 9.43], [-2.86, -6.06, 11.45], [-4.29, 0.0, 11.46], [-2.86, -8.07, 13.52], [-7.14, -6.07, 13.5], [-2.88, -6.06, 15.54], [-7.14, -8.08, 15.54], [-2.87, -8.08, 17.51], [-7.16, -6.03, 17.57], [-6.53, -2.87, 31.12], [-3.97, -4.17, 30.72], [-6.85, -5.3, 30.46], [-4.06, -1.89, 28.55], [-1.27, -3.07, 28.05], [-4.1, -4.2, 27.63], [-5.61, -4.82, 25.85], [-4.18, -1.93, 25.4], [-1.32, -3.07, 24.96], [-2.78, -3.64, 23.11], [-5.66, -4.81, 22.7], [-4.3, -1.97, 22.21], [-5.65, -2.54, 20.13], [-7.16, -7.76, 20.13], [-5.95, -5.0, 19.7], [-5.1, -6.92, 31.12], [-5.39, -0.13, 30.72], [-2.56, -1.25, 30.46], [-2.63, -5.93, 28.55], [-5.56, -7.11, 28.05], [-5.53, -0.16, 27.63], [-1.33, -0.78, 25.85], [-2.76, -5.97, 25.4], [-5.61, -7.12, 24.96], [-7.07, -7.75, 23.16], [-1.39, -0.81, 22.64], [-2.79, -5.96, 22.34], [-4.28, -6.56, 20.58], [-2.85, -3.74, 20.0], [-1.56, -0.69, 19.55]], "largest_force_eV_per_A": 0.017}, "run_times": ["structure search with the learned potential PET-MAD and D3 (78 atoms): 127 s on 16 vCPUs (AMD EPYC).", "r²SCAN+rVV10 relaxation of a slab in our DFT code, 3 runs (30 to 78 atoms): 36 to 166 s each on 16 vCPUs (AMD EPYC, Intel Xeon).", "r²SCAN+rVV10 single point of a slab in our DFT code, 3 runs (30 to 78 atoms): 18 to 188 s each on 16 vCPUs (AMD EPYC, Intel Xeon)."]}